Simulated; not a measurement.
{"formula": "Ba6Zn7F26", "space_group": "C2/m", "property": "shifts of the vibrations at Γ with pressure", "method": {"name": "harmonic modes at Γ, from force constants by perturbation theory in r²SCAN, in cells with 2% less and more volume, with the shape and atoms relaxed", "program": "The DFT code, with our own scripts for the modes and their slopes", "known_error": "In our tests on 14 insulators without moments, half of 62 measured slopes, all under 10 cm⁻¹ per GPa, were met within 0.4, and nine in ten within 1.1."}, "notes": ["A Grüneisen parameter is −d ln ν/d ln V, and a slope is that times the frequency over the bulk modulus, both at zero pressure and 0 K.", "A line whose frequency is imaginary or zero is given no shift.", "Under 50 cm⁻¹ neither a Grüneisen parameter nor a slope counts as a value, since a small error in the forces can change them much.", "In our tests, two codes' Grüneisen parameters differed by up to 0.15 for lines above 170 cm⁻¹, and mostly by up to 0.4 for those from 90 to 150, and none under 90 was compared. For a line near 90 cm⁻¹ that pressure softens fast, they were −5.9 and −4.4.", "Polar modes are taken at their transverse frequencies.", "The cell's angles change too, so the axes' changes needn't add up to the volume's.", "A negative frequency is an imaginary one.", "Wavevectors q are in the reciprocal axes of the conventional cell.", "The remaining notes are on the crystal's structure and ground state.", "The gap of a halide in r²SCAN is typically 25 to 35% too narrow, by our tests."], "caution": "Some of these results are doubtful; see the notes after them.", "values": {"highest_mode_slope_cm-1_per_GPa": null, "highest_mode_gruneisen_parameter": null, "least_gruneisen_parameter_of_modes_from_50_cm-1": null, "modes": [{"frequency_cm-1": -41, "symmetry": "Bg", "allowed_in": "Raman", "gruneisen_parameter": null, "slope_cm-1_per_GPa": null, "kinetic_energy_and_motion": "F 90%"}, {"frequency_cm-1": 40, "symmetry": "Ag", "allowed_in": "Raman", "gruneisen_parameter": null, "slope_cm-1_per_GPa": null, "kinetic_energy_and_motion": "Ba 41%, F 38%, Zn 20%"}, {"frequency_cm-1": 41, "symmetry": "Au", "allowed_in": "infrared", "gruneisen_parameter": null, "slope_cm-1_per_GPa": null, "kinetic_energy_and_motion": "Ba 52%, F 47%"}, {"frequency_cm-1": 57, "symmetry": "Ag", "allowed_in": "Raman", "gruneisen_parameter": null, "slope_cm-1_per_GPa": null, "kinetic_energy_and_motion": "Ba 74%, F 21%"}, {"frequency_cm-1": 58, "symmetry": "Bu", "allowed_in": "infrared", "gruneisen_parameter": null, "slope_cm-1_per_GPa": null, "kinetic_energy_and_motion": "Ba 47%, F 37%, Zn 16%"}, {"frequency_cm-1": 59, "symmetry": "Bg", "allowed_in": "Raman", "gruneisen_parameter": null, "slope_cm-1_per_GPa": null, "kinetic_energy_and_motion": "Ba 47%, F 45%"}, {"frequency_cm-1": 61, "symmetry": "Au", "allowed_in": "infrared", "gruneisen_parameter": null, "slope_cm-1_per_GPa": null, "kinetic_energy_and_motion": "Ba 73%, F 23%"}, {"frequency_cm-1": 63, "symmetry": "Bu", "allowed_in": "infrared", "gruneisen_parameter": null, "slope_cm-1_per_GPa": null, "kinetic_energy_and_motion": "Ba 64%, Zn 19%, F 17%"}, {"frequency_cm-1": 70, "symmetry": "Au", "allowed_in": "infrared", "gruneisen_parameter": null, "slope_cm-1_per_GPa": null, "kinetic_energy_and_motion": "Zn 55%, F 28%, Ba 16%"}, {"frequency_cm-1": 72, "symmetry": "Ag", "allowed_in": "Raman", "gruneisen_parameter": null, "slope_cm-1_per_GPa": null, "kinetic_energy_and_motion": "Ba 51%, F 44%"}, {"frequency_cm-1": 73, "symmetry": "Bg", "allowed_in": "Raman", "gruneisen_parameter": null, "slope_cm-1_per_GPa": null, "kinetic_energy_and_motion": "Ba 77%, F 17%"}, {"frequency_cm-1": 77, "symmetry": "Bu", "allowed_in": "infrared", "gruneisen_parameter": null, "slope_cm-1_per_GPa": null, "kinetic_energy_and_motion": "Ba 49%, Zn 26%, F 25%"}, {"frequency_cm-1": 78, "symmetry": "Au", "allowed_in": "infrared", "gruneisen_parameter": null, "slope_cm-1_per_GPa": null, "kinetic_energy_and_motion": "F 51%, Ba 45%"}, {"frequency_cm-1": 81, "symmetry": "Bg", "allowed_in": "Raman", "gruneisen_parameter": null, "slope_cm-1_per_GPa": null, "kinetic_energy_and_motion": "Ba 77%, F 18%"}, {"frequency_cm-1": 87, "symmetry": "Bu", "allowed_in": "infrared", "gruneisen_parameter": null, "slope_cm-1_per_GPa": null, "kinetic_energy_and_motion": "Ba 58%, Zn 26%, F 17%"}, {"frequency_cm-1": 87, "symmetry": "Ag", "allowed_in": "Raman", "gruneisen_parameter": null, "slope_cm-1_per_GPa": null, "kinetic_energy_and_motion": "Ba 75%, F 21%"}, {"frequency_cm-1": 92, "symmetry": "Bg", "allowed_in": "Raman", "gruneisen_parameter": null, "slope_cm-1_per_GPa": null, "kinetic_energy_and_motion": "F 64%, Ba 19%, Zn 17%"}, {"frequency_cm-1": 98, "symmetry": "Bu", "allowed_in": "infrared", "gruneisen_parameter": null, "slope_cm-1_per_GPa": null, "kinetic_energy_and_motion": "Ba 59%, Zn 25%, F 17%"}, {"frequency_cm-1": 98, "symmetry": "Ag", "allowed_in": "Raman", "gruneisen_parameter": null, "slope_cm-1_per_GPa": null, "kinetic_energy_and_motion": "Ba 74%, F 15%"}, {"frequency_cm-1": 102, "symmetry": "Bg", "allowed_in": "Raman", "gruneisen_parameter": null, "slope_cm-1_per_GPa": null, "kinetic_energy_and_motion": "F 65%, Zn 28%"}, {"frequency_cm-1": 102, "symmetry": "Ag", "allowed_in": "Raman", "gruneisen_parameter": null, "slope_cm-1_per_GPa": null, "kinetic_energy_and_motion": "Ba 73%, F 19%"}, {"frequency_cm-1": 104, "symmetry": "Au", "allowed_in": "infrared", "gruneisen_parameter": null, "slope_cm-1_per_GPa": null, "kinetic_energy_and_motion": "F 59%, Ba 21%, Zn 20%"}, {"frequency_cm-1": 110, "symmetry": "Bg", "allowed_in": "Raman", "gruneisen_parameter": null, "slope_cm-1_per_GPa": null, "kinetic_energy_and_motion": "Zn 64%, F 24%"}, {"frequency_cm-1": 114, "symmetry": "Bu", "allowed_in": "infrared", "gruneisen_parameter": null, "slope_cm-1_per_GPa": null, "kinetic_energy_and_motion": "Ba 52%, F 38%"}, {"frequency_cm-1": 116, "symmetry": "Ag", "allowed_in": "Raman", "gruneisen_parameter": null, "slope_cm-1_per_GPa": null, "kinetic_energy_and_motion": "Ba 61%, F 31%"}, {"frequency_cm-1": 117, "symmetry": "Bu", "allowed_in": "infrared", "gruneisen_parameter": null, "slope_cm-1_per_GPa": null, "kinetic_energy_and_motion": "Ba 68%, F 20%"}, {"frequency_cm-1": 121, "symmetry": "Au", "allowed_in": "infrared", "gruneisen_parameter": null, "slope_cm-1_per_GPa": null, "kinetic_energy_and_motion": "F 78%, Zn 20%"}, {"frequency_cm-1": 122, "symmetry": "Ag", "allowed_in": "Raman", "gruneisen_parameter": null, "slope_cm-1_per_GPa": null, "kinetic_energy_and_motion": "Ba 71%, F 15%"}, {"frequency_cm-1": 127, "symmetry": "Bu", "allowed_in": "infrared", "gruneisen_parameter": null, "slope_cm-1_per_GPa": null, "kinetic_energy_and_motion": "Zn 39%, F 32%, Ba 29%"}, {"frequency_cm-1": 132, "symmetry": "Au", "allowed_in": "infrared", "gruneisen_parameter": null, "slope_cm-1_per_GPa": null, "kinetic_energy_and_motion": "F 71%, Zn 19%"}, {"frequency_cm-1": 134, "symmetry": "Bg", "allowed_in": "Raman", "gruneisen_parameter": null, "slope_cm-1_per_GPa": null, "kinetic_energy_and_motion": "Zn 65%, F 34%"}, {"frequency_cm-1": 141, "symmetry": "Bu", "allowed_in": "infrared", "gruneisen_parameter": null, "slope_cm-1_per_GPa": null, "kinetic_energy_and_motion": "F 64%, Zn 26%"}, {"frequency_cm-1": 141, "symmetry": "Bg", "allowed_in": "Raman", "gruneisen_parameter": null, "slope_cm-1_per_GPa": null, "kinetic_energy_and_motion": "F 74%, Ba 19%"}, {"frequency_cm-1": 141, "symmetry": "Ag", "allowed_in": "Raman", "gruneisen_parameter": null, "slope_cm-1_per_GPa": null, "kinetic_energy_and_motion": "Zn 49%, F 46%"}, {"frequency_cm-1": 144, "symmetry": "Bu", "allowed_in": "infrared", "gruneisen_parameter": null, "slope_cm-1_per_GPa": null, "kinetic_energy_and_motion": "F 44%, Zn 38%, Ba 18%"}, {"frequency_cm-1": 148, "symmetry": "Au", "allowed_in": "infrared", "gruneisen_parameter": null, "slope_cm-1_per_GPa": null, "kinetic_energy_and_motion": "F 86%"}, {"frequency_cm-1": 149, "symmetry": "Ag", "allowed_in": "Raman", "gruneisen_parameter": null, "slope_cm-1_per_GPa": null, "kinetic_energy_and_motion": "Zn 60%, F 21%, Ba 19%"}, {"frequency_cm-1": 149, "symmetry": "Bu", "allowed_in": "infrared", "gruneisen_parameter": null, "slope_cm-1_per_GPa": null, "kinetic_energy_and_motion": "Zn 45%, F 44%"}, {"frequency_cm-1": 153, "symmetry": "Ag", "allowed_in": "Raman", "gruneisen_parameter": null, "slope_cm-1_per_GPa": null, "kinetic_energy_and_motion": "Zn 50%, F 28%, Ba 22%"}, {"frequency_cm-1": 154, "symmetry": "Bg", "allowed_in": "Raman", "gruneisen_parameter": null, "slope_cm-1_per_GPa": null, "kinetic_energy_and_motion": "F 85%"}, {"frequency_cm-1": 157, "symmetry": "Ag", "allowed_in": "Raman", "gruneisen_parameter": null, "slope_cm-1_per_GPa": null, "kinetic_energy_and_motion": "F 72%, Zn 24%"}, {"frequency_cm-1": 160, "symmetry": "Bg", "allowed_in": "Raman", "gruneisen_parameter": null, "slope_cm-1_per_GPa": null, "kinetic_energy_and_motion": "F 62%, Zn 23%"}, {"frequency_cm-1": 162, "symmetry": "Bu", "allowed_in": "infrared", "gruneisen_parameter": null, "slope_cm-1_per_GPa": null, "kinetic_energy_and_motion": "F 75%, Zn 18%"}, {"frequency_cm-1": 163, "symmetry": "Au", "allowed_in": "infrared", "gruneisen_parameter": null, "slope_cm-1_per_GPa": null, "kinetic_energy_and_motion": "F 68%, Zn 22%"}, {"frequency_cm-1": 167, "symmetry": "Ag", "allowed_in": "Raman", "gruneisen_parameter": null, "slope_cm-1_per_GPa": null, "kinetic_energy_and_motion": "F 85%"}, {"frequency_cm-1": 168, "symmetry": "Au", "allowed_in": "infrared", "gruneisen_parameter": null, "slope_cm-1_per_GPa": null, "kinetic_energy_and_motion": "F 76%, Zn 18%"}, {"frequency_cm-1": 177, "symmetry": "Bu", "allowed_in": "infrared", "gruneisen_parameter": null, "slope_cm-1_per_GPa": null, "kinetic_energy_and_motion": "Zn 56%, F 39%"}, {"frequency_cm-1": 177, "symmetry": "Au", "allowed_in": "infrared", "gruneisen_parameter": null, "slope_cm-1_per_GPa": null, "kinetic_energy_and_motion": "F 94%"}, {"frequency_cm-1": 178, "symmetry": "Bg", "allowed_in": "Raman", "gruneisen_parameter": null, "slope_cm-1_per_GPa": null, "kinetic_energy_and_motion": "F 82%"}, {"frequency_cm-1": 183, "symmetry": "Bu", "allowed_in": "infrared", "gruneisen_parameter": null, "slope_cm-1_per_GPa": null, "kinetic_energy_and_motion": "F 64%, Zn 35%"}, {"frequency_cm-1": 186, "symmetry": "Bu", "allowed_in": "infrared", "gruneisen_parameter": null, "slope_cm-1_per_GPa": null, "kinetic_energy_and_motion": "F 66%, Zn 33%"}, {"frequency_cm-1": 186, "symmetry": "Ag", "allowed_in": "Raman", "gruneisen_parameter": null, "slope_cm-1_per_GPa": null, "kinetic_energy_and_motion": "F 86%"}, {"frequency_cm-1": 193, "symmetry": "Bg", "allowed_in": "Raman", "gruneisen_parameter": null, "slope_cm-1_per_GPa": null, "kinetic_energy_and_motion": "F 79%, Zn 15%"}, {"frequency_cm-1": 193, "symmetry": "Au", "allowed_in": "infrared", "gruneisen_parameter": null, "slope_cm-1_per_GPa": null, "kinetic_energy_and_motion": "F 75%, Zn 23%"}, {"frequency_cm-1": 198, "symmetry": "Bu", "allowed_in": "infrared", "gruneisen_parameter": null, "slope_cm-1_per_GPa": null, "kinetic_energy_and_motion": "F 56%, Zn 43%"}, {"frequency_cm-1": 198, "symmetry": "Ag", "allowed_in": "Raman", "gruneisen_parameter": null, "slope_cm-1_per_GPa": null, "kinetic_energy_and_motion": "F 76%, Zn 17%"}, {"frequency_cm-1": 203, "symmetry": "Bu", "allowed_in": "infrared", "gruneisen_parameter": null, "slope_cm-1_per_GPa": null, "kinetic_energy_and_motion": "F 70%, Zn 22%"}, {"frequency_cm-1": 204, "symmetry": "Bg", "allowed_in": "Raman", "gruneisen_parameter": null, "slope_cm-1_per_GPa": null, "kinetic_energy_and_motion": "F 77%, Zn 21%"}, {"frequency_cm-1": 206, "symmetry": "Au", "allowed_in": "infrared", "gruneisen_parameter": null, "slope_cm-1_per_GPa": null, "kinetic_energy_and_motion": "F 89%"}, {"frequency_cm-1": 212, "symmetry": "Ag", "allowed_in": "Raman", "gruneisen_parameter": null, "slope_cm-1_per_GPa": null, "kinetic_energy_and_motion": "F 92%"}, {"frequency_cm-1": 215, "symmetry": "Ag", "allowed_in": "Raman", "gruneisen_parameter": null, "slope_cm-1_per_GPa": null, "kinetic_energy_and_motion": "F 92%"}, {"frequency_cm-1": 216, "symmetry": "Bg", "allowed_in": "Raman", "gruneisen_parameter": null, "slope_cm-1_per_GPa": null, "kinetic_energy_and_motion": "F 97%"}, {"frequency_cm-1": 216, "symmetry": "Au", "allowed_in": "infrared", "gruneisen_parameter": null, "slope_cm-1_per_GPa": null, "kinetic_energy_and_motion": "F 56%, Zn 41%"}, {"frequency_cm-1": 222, "symmetry": "Bu", "allowed_in": "infrared", "gruneisen_parameter": null, "slope_cm-1_per_GPa": null, "kinetic_energy_and_motion": "F 68%, Zn 29%"}, {"frequency_cm-1": 224, "symmetry": "Bu", "allowed_in": "infrared", "gruneisen_parameter": null, "slope_cm-1_per_GPa": null, "kinetic_energy_and_motion": "F 73%, Zn 26%"}, {"frequency_cm-1": 229, "symmetry": "Bg", "allowed_in": "Raman", "gruneisen_parameter": null, "slope_cm-1_per_GPa": null, "kinetic_energy_and_motion": "F 90%"}, {"frequency_cm-1": 233, "symmetry": "Ag", "allowed_in": "Raman", "gruneisen_parameter": null, "slope_cm-1_per_GPa": null, "kinetic_energy_and_motion": "F 74%, Zn 25%"}, {"frequency_cm-1": 236, "symmetry": "Ag", "allowed_in": "Raman", "gruneisen_parameter": null, "slope_cm-1_per_GPa": null, "kinetic_energy_and_motion": "F 71%, Zn 28%"}, {"frequency_cm-1": 236, "symmetry": "Au", "allowed_in": "infrared", "gruneisen_parameter": null, "slope_cm-1_per_GPa": null, "kinetic_energy_and_motion": "F 95%"}, {"frequency_cm-1": 237, "symmetry": "Bg", "allowed_in": "Raman", "gruneisen_parameter": null, "slope_cm-1_per_GPa": null, "kinetic_energy_and_motion": "F 99%; stretches Zn–F"}, {"frequency_cm-1": 240, "symmetry": "Au", "allowed_in": "infrared", "gruneisen_parameter": null, "slope_cm-1_per_GPa": null, "kinetic_energy_and_motion": "F 77%, Zn 22%"}, {"frequency_cm-1": 251, "symmetry": "Ag", "allowed_in": "Raman", "gruneisen_parameter": null, "slope_cm-1_per_GPa": null, "kinetic_energy_and_motion": "F 75%, Zn 25%"}, {"frequency_cm-1": 252, "symmetry": "Bg", "allowed_in": "Raman", "gruneisen_parameter": null, "slope_cm-1_per_GPa": null, "kinetic_energy_and_motion": "F 90%"}, {"frequency_cm-1": 254, "symmetry": "Au", "allowed_in": "infrared", "gruneisen_parameter": null, "slope_cm-1_per_GPa": null, "kinetic_energy_and_motion": "F 72%, Zn 28%"}, {"frequency_cm-1": 255, "symmetry": "Ag", "allowed_in": "Raman", "gruneisen_parameter": null, "slope_cm-1_per_GPa": null, "kinetic_energy_and_motion": "F 93%"}, {"frequency_cm-1": 258, "symmetry": "Bu", "allowed_in": "infrared", "gruneisen_parameter": null, "slope_cm-1_per_GPa": null, "kinetic_energy_and_motion": "F 72%, Zn 25%"}, {"frequency_cm-1": 263, "symmetry": "Bu", "allowed_in": "infrared", "gruneisen_parameter": null, "slope_cm-1_per_GPa": null, "kinetic_energy_and_motion": "F 91%"}, {"frequency_cm-1": 269, "symmetry": "Bu", "allowed_in": "infrared", "gruneisen_parameter": null, "slope_cm-1_per_GPa": null, "kinetic_energy_and_motion": "F 82%"}, {"frequency_cm-1": 277, "symmetry": "Au", "allowed_in": "infrared", "gruneisen_parameter": null, "slope_cm-1_per_GPa": null, "kinetic_energy_and_motion": "F 98%; stretches Zn–F"}, {"frequency_cm-1": 280, "symmetry": "Bg", "allowed_in": "Raman", "gruneisen_parameter": null, "slope_cm-1_per_GPa": null, "kinetic_energy_and_motion": "Zn 52%, F 48%; stretches Zn–F"}, {"frequency_cm-1": 285, "symmetry": "Ag", "allowed_in": "Raman", "gruneisen_parameter": null, "slope_cm-1_per_GPa": null, "kinetic_energy_and_motion": "F 95%; stretches Zn–F"}, {"frequency_cm-1": 285, "symmetry": "Bg", "allowed_in": "Raman", "gruneisen_parameter": null, "slope_cm-1_per_GPa": null, "kinetic_energy_and_motion": "F 99%; stretches Zn–F"}, {"frequency_cm-1": 287, "symmetry": "Bu", "allowed_in": "infrared", "gruneisen_parameter": null, "slope_cm-1_per_GPa": null, "kinetic_energy_and_motion": "F 92%"}, {"frequency_cm-1": 297, "symmetry": "Ag", "allowed_in": "Raman", "gruneisen_parameter": null, "slope_cm-1_per_GPa": null, "kinetic_energy_and_motion": "F 92%"}, {"frequency_cm-1": 299, "symmetry": "Bg", "allowed_in": "Raman", "gruneisen_parameter": null, "slope_cm-1_per_GPa": null, "kinetic_energy_and_motion": "F 98%; stretches Zn–F"}, {"frequency_cm-1": 305, "symmetry": "Bu", "allowed_in": "infrared", "gruneisen_parameter": null, "slope_cm-1_per_GPa": null, "kinetic_energy_and_motion": "F 92%"}, {"frequency_cm-1": 307, "symmetry": "Ag", "allowed_in": "Raman", "gruneisen_parameter": null, "slope_cm-1_per_GPa": null, "kinetic_energy_and_motion": "F 94%"}, {"frequency_cm-1": 312, "symmetry": "Au", "allowed_in": "infrared", "gruneisen_parameter": null, "slope_cm-1_per_GPa": null, "kinetic_energy_and_motion": "F 77%, Zn 23%; stretches Zn–F"}, {"frequency_cm-1": 318, "symmetry": "Bu", "allowed_in": "infrared", "gruneisen_parameter": null, "slope_cm-1_per_GPa": null, "kinetic_energy_and_motion": "F 83%, Zn 17%; stretches Zn–F"}, {"frequency_cm-1": 323, "symmetry": "Ag", "allowed_in": "Raman", "gruneisen_parameter": null, "slope_cm-1_per_GPa": null, "kinetic_energy_and_motion": "F 92%"}, {"frequency_cm-1": 327, "symmetry": "Bu", "allowed_in": "infrared", "gruneisen_parameter": null, "slope_cm-1_per_GPa": null, "kinetic_energy_and_motion": "F 84%, Zn 15%; stretches Zn–F"}, {"frequency_cm-1": 333, "symmetry": "Au", "allowed_in": "infrared", "gruneisen_parameter": null, "slope_cm-1_per_GPa": null, "kinetic_energy_and_motion": "F 83%, Zn 17%; stretches Zn–F"}, {"frequency_cm-1": 336, "symmetry": "Bu", "allowed_in": "infrared", "gruneisen_parameter": null, "slope_cm-1_per_GPa": null, "kinetic_energy_and_motion": "F 85%; stretches Zn–F"}, {"frequency_cm-1": 356, "symmetry": "Ag", "allowed_in": "Raman", "gruneisen_parameter": null, "slope_cm-1_per_GPa": null, "kinetic_energy_and_motion": "F 86%; stretches Zn–F"}, {"frequency_cm-1": 369, "symmetry": "Bg", "allowed_in": "Raman", "gruneisen_parameter": null, "slope_cm-1_per_GPa": null, "kinetic_energy_and_motion": "F 89%; stretches Zn–F"}, {"frequency_cm-1": 372, "symmetry": "Bu", "allowed_in": "infrared", "gruneisen_parameter": null, "slope_cm-1_per_GPa": null, "kinetic_energy_and_motion": "F 81%, Zn 18%; stretches Zn–F"}, {"frequency_cm-1": 373, "symmetry": "Au", "allowed_in": "infrared", "gruneisen_parameter": null, "slope_cm-1_per_GPa": null, "kinetic_energy_and_motion": "F 82%, Zn 18%; stretches Zn–F"}, {"frequency_cm-1": 382, "symmetry": "Bg", "allowed_in": "Raman", "gruneisen_parameter": null, "slope_cm-1_per_GPa": null, "kinetic_energy_and_motion": "F 84%, Zn 16%; stretches Zn–F"}, {"frequency_cm-1": 385, "symmetry": "Au", "allowed_in": "infrared", "gruneisen_parameter": null, "slope_cm-1_per_GPa": null, "kinetic_energy_and_motion": "F 92%; stretches Zn–F"}, {"frequency_cm-1": 390, "symmetry": "Bu", "allowed_in": "infrared", "gruneisen_parameter": null, "slope_cm-1_per_GPa": null, "kinetic_energy_and_motion": "F 87%; stretches Zn–F"}, {"frequency_cm-1": 392, "symmetry": "Ag", "allowed_in": "Raman", "gruneisen_parameter": null, "slope_cm-1_per_GPa": null, "kinetic_energy_and_motion": "F 78%, Zn 21%; stretches Zn–F"}, {"frequency_cm-1": 396, "symmetry": "Bu", "allowed_in": "infrared", "gruneisen_parameter": null, "slope_cm-1_per_GPa": null, "kinetic_energy_and_motion": "F 90%; stretches Zn–F"}, {"frequency_cm-1": 404, "symmetry": "Bg", "allowed_in": "Raman", "gruneisen_parameter": null, "slope_cm-1_per_GPa": null, "kinetic_energy_and_motion": "F 90%; stretches Zn–F"}, {"frequency_cm-1": 405, "symmetry": "Ag", "allowed_in": "Raman", "gruneisen_parameter": null, "slope_cm-1_per_GPa": null, "kinetic_energy_and_motion": "F 84%, Zn 15%; stretches Zn–F"}, {"frequency_cm-1": 413, "symmetry": "Bu", "allowed_in": "infrared", "gruneisen_parameter": null, "slope_cm-1_per_GPa": null, "kinetic_energy_and_motion": "F 81%, Zn 18%; stretches Zn–F"}, {"frequency_cm-1": 419, "symmetry": "Ag", "allowed_in": "Raman", "gruneisen_parameter": null, "slope_cm-1_per_GPa": null, "kinetic_energy_and_motion": "F 97%; stretches Zn–F"}, {"frequency_cm-1": 441, "symmetry": "Bu", "allowed_in": "infrared", "gruneisen_parameter": null, "slope_cm-1_per_GPa": null, "kinetic_energy_and_motion": "F 74%, Zn 26%; stretches Zn–F"}, {"frequency_cm-1": 444, "symmetry": "Au", "allowed_in": "infrared", "gruneisen_parameter": null, "slope_cm-1_per_GPa": null, "kinetic_energy_and_motion": "F 97%; stretches Zn–F"}, {"frequency_cm-1": 457, "symmetry": "Ag", "allowed_in": "Raman", "gruneisen_parameter": null, "slope_cm-1_per_GPa": null, "kinetic_energy_and_motion": "F 78%, Zn 21%; stretches Zn–F"}, {"frequency_cm-1": 465, "symmetry": "Ag", "allowed_in": "Raman", "gruneisen_parameter": null, "slope_cm-1_per_GPa": null, "kinetic_energy_and_motion": "F 92%; stretches Zn–F"}, {"frequency_cm-1": 477, "symmetry": "Bu", "allowed_in": "infrared", "gruneisen_parameter": null, "slope_cm-1_per_GPa": null, "kinetic_energy_and_motion": "F 91%; stretches Zn–F"}, {"frequency_cm-1": 483, "symmetry": "Ag", "allowed_in": "Raman", "gruneisen_parameter": null, "slope_cm-1_per_GPa": null, "kinetic_energy_and_motion": "F 95%; stretches Zn–F"}, {"frequency_cm-1": 485, "symmetry": "Bu", "allowed_in": "infrared", "gruneisen_parameter": null, "slope_cm-1_per_GPa": null, "kinetic_energy_and_motion": "F 94%; stretches Zn–F"}, {"frequency_cm-1": 495, "symmetry": "Ag", "allowed_in": "Raman", "gruneisen_parameter": null, "slope_cm-1_per_GPa": null, "kinetic_energy_and_motion": "F 100%; stretches Zn–F"}], "bulk_modulus_GPa": 69, "percent_change_of_axes_for_1_percent_of_volume": {"a": 0.4, "b": 0.22, "c": 0.28}}, "structure": {"cell": {"a": 19.324, "b": 5.913, "c": 12.292, "beta": 128.49}, "sites": [["Ba", "4i", 0.1415, 0, 0.4029], ["Ba", "4i", 0.1582, 0, 0.8991], ["Ba", "4i", 0.3542, 0, 0.8469], ["Zn", "2a", 0, 0, 0], ["Zn", "4h", 0, 0.2436, 0.5], ["Zn", "4i", 0.278, 0, 0.2896], ["Zn", "4i", 0.4842, 0, 0.2199], ["F", "4i", 0.0921, 0, 0.5773], ["F", "4i", 0.1276, 0, 0.1588], ["F", "4i", 0.3553, 0, 0.08], ["F", "4i", 0.388, 0, 0.6704], ["F", "4i", 0.4109, 0, 0.4222], ["F", "8j", 0.0131, 0.2332, 0.6767], ["F", "8j", 0.0203, 0.2496, 0.9087], ["F", "8j", 0.2429, 0.2625, 0.6184], ["F", "8j", 0.2453, 0.2695, 0.8491]], "relaxed_in": "r²SCAN", "starting_structure": "a measured one from the Crystallography Open Database"}, "ground_state": {"method": "r²SCAN", "program": "dft", "energy_above_hull_meV_per_atom": 0, "magnetic_order": "none"}, "notes_on_the_results": {"notes": ["An imaginary frequency means that in r²SCAN the crystal would distort along that vibration. Moving the atoms along the vibration at 41i cm⁻¹ would lower the space group to P-1.", "No shift counts as a value, since the structure is unstable as calculated.", "Its harmonic spectrum, by frozen waves, has a mode of 52i cm⁻¹ at the zone-boundary point q = (1, 0, 0), so the crystal may distort at 0 K, and all of this is for the undistorted structure."]}, "run_times": {"this_property": ["r²SCAN relaxation in a fixed cell, 9 runs (39 atoms, 81 k-points): from 45 s (4 steps) to 86 s (5 steps) on 16 vCPUs (AMD EPYC), summing to 8.8 min.", "r²SCAN DFPT Γ-point phonons with their ground state, 3 runs (39 atoms, 24 k-points): 72 s to 3.7 min each on 16 vCPUs, summing to 6.8 min.", "Together these used 4.1 vCPU-hours."]}}